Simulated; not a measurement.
{"formula": "PO2", "space_group": "P2_1/m", "property": "electric field gradients and quadrupole couplings", "method": {"name": "r²SCAN+rVV10", "program": "dft", "known_error": "In our tests on 74 crystals, 83 quadrupole couplings of various elements lay typically 10% from the measured ones, and within 25% four times in five, though small ones can be far off."}, "notes": ["The gradients are for atoms at rest. Vzz is the tensor's principal value of largest size. A coupling is the size of eQVzz/h, for the isotope's tabulated quadrupole moment Q (Stone, IAEA, INDC(NDS)-0833, 2021). A site's number counts its element's sites in the structure's order.", "The remaining notes are on the crystal's structure and ground state.", "The gap in r²SCAN+rVV10 is typically 20 to 30% too narrow, by our tests."], "caution": "The crystal's structure or ground state is in some doubt; see the notes after the results.", "structure": {"cell": {"a": 4.483, "b": 6.414, "c": 5.027, "beta": 90.81}, "sites": [["P", "2e", 0.2179, 0.25, 0.3878], ["P", "2e", 0.7259, 0.25, 0.7736], ["O", "2e", 0.3794, 0.25, 0.6707], ["O", "2e", 0.8803, 0.25, 0.4737], ["O", "4f", 0.2857, 0.0567, 0.232]], "relaxed_in": "r²SCAN+rVV10", "starting_structure": "a calculated one from the Alexandria database"}, "values": {"sites": {"P1": {"Vzz_1e21_V_per_m2": -5.13, "asymmetry": 0.67}, "P2": {"Vzz_1e21_V_per_m2": -16.3, "asymmetry": 0.37}, "O1": {"Vzz_1e21_V_per_m2": 14.1, "asymmetry": 0.46, "Vzz_axis": "at 22° to its shortest bond (to P)", "isotope": "17O", "quadrupole_coupling_size_MHz": 8.71, "highest_NQR_line_MHz": 2.52}, "O2": {"Vzz_1e21_V_per_m2": 13.4, "asymmetry": 0.5, "Vzz_axis": "at 25° to its shortest bond (to P)", "isotope": "17O", "quadrupole_coupling_size_MHz": 8.28, "highest_NQR_line_MHz": 2.38}, "O3": {"Vzz_1e21_V_per_m2": 11.6, "asymmetry": 0.11, "Vzz_axis": "towards a neighbouring P", "isotope": "17O", "quadrupole_coupling_size_MHz": 7.17, "highest_NQR_line_MHz": 2.15}}}, "ground_state": {"method": "r²SCAN+rVV10", "program": "dft", "energy_above_hull_meV_per_atom": 101, "magnetic_order": "none"}, "notes_on_the_results": {"notes": ["By Löwdin's projections, O1's p orbital along the axis of Vzz holds 1.45 electrons, and the two across it 1.80 each on average; O2's p orbital along the axis of Vzz holds 1.46 electrons, and the two across it 1.80 each on average; O3's p orbital along the axis of Vzz holds 1.49 electrons, and the two across it 1.79 each on average. These counts move charge from anions to cations, so they compare only between sites with like neighbours, and to about 0.03 electron. In our tests such counts followed large changes of a gradient, but not always those of about 10%.", "The remaining notes are on the crystal's structure and ground state.", "Another structure of this formula, one built by analogy in space group Pnma, lies 93 meV per atom below the crystal."]}, "run_times": {"this_property": ["r²SCAN+rVV10 single point with electric field gradients (12 atoms, 280 k-points): 6 s on 16 vCPUs (AMD EPYC).", "r²SCAN+rVV10 single point (12 atoms, 280 k-points): 8 s on 16 vCPUs (AMD EPYC).", "Together these used 3.7 vCPU-minutes."]}}